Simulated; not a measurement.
{"film": "amorphous sp²-bonded BN", "guest": "Sn", "method": "Plane-wave PAW DFT in our DFT code, at Γ, in fixed periodic cells with one added atom of the guest. Many starts were proposed by a learned potential, and r²SCAN found every structure here, with a cutoff of 330 eV, coarse grids and a held total spin. Energies are single points at those structures, with a free spin and the program's search for lower electronic states, in r²SCAN, r²SCAN+rVV10 and PBEsol at 570 eV, and in HSE06 and DD-PBE0 at 510 eV. (The cutoffs are smooth, and the program's warnings quote their upper ends, 10% higher.) Another method may prefer another site, spin or path than r²SCAN's. DD-PBE0 is PBE0 with 1/ε∞ of exact exchange, here 0.27. A full shell with a wide gap was tested for a magnetic state only in r²SCAN. There is no spin–orbit coupling, and no thermal or zero-point term. A cell's highest filled and lowest empty Kohn–Sham levels are given where they lie at the guest, shifted for its images, which can put them outside the gap.", "cells": "The film is modelled by 5 periodic cells, with no surface, which were chosen from 12 for a low energy and a wide gap. Each was built from chosen groups, with no dangling bond, by Wooten, Winer and Weaire's bond switching on our own rough springs, at a chosen 2.1 g/cm³, so its chemistry is assumed, and a deposited film has more defects. The learned potential PET-MAD-S 1.6 then relaxed each, with or without a brief anneal, and kept whichever of 20 or more local disturbances lowered it, and r²SCAN+rVV10 relaxed it to zero stress. This record uses 3 of them.", "check_against_measurements": "We found no measured energy of solution or charge level to check these against. Ten ions' bonds in silica, two silicate glasses and As₂Se₃ were a mean of 3.7% from those in X-ray absorption, and mostly too long, which missed our mark of 3%. The measured ions have compensating charges nearby, which these lack, and six are in a glass of another composition.", "known_errors": "Cells scatter by a median 0.14 eV, and in 10 trials another seed's first search moved the stablest energy by a mean of 0.15 eV (each about 6% of a typical one), and at worst by 0.65 eV. In cells four times as large, 9 energies at charge +1 moved by a mean of 0.02 eV (about 1%), 16 at +2 by 0.10 eV (2%), and 10 at higher charges by 0.25 eV (5%), and at worst by 0.53 eV. About a tenth of charged sites have a potential that is centred away from the guest, and can be further off. VASP's r²SCAN, at the same structures, differed from 21 energies of solution by a mean of 0.04 eV (1.5%). A search twice as hard found a site over 0.1 eV lower for 16 of 81 charges, and ended that much higher for 3. Real films have rarer and deeper sites, and other defects, than a few small cells do, and their density may differ.", "film_alone": {"atoms_in_a_cell": {"B": 66, "N": 66}, "density_g_per_cm3": 2.14, "r²SCAN_permittivity_at_Γ_as_a_median_of_three_cells": {"static": 5.74, "optical": 3.69}, "gap_at_Γ_eV": {"r²SCAN": 2.53, "r²SCAN+rVV10": 2.5, "PBEsol": 1.99, "HSE06": 3.39, "DD-PBE0": 4.33}, "flaws_summed_over_these_cells": {"B with 4 bonds": 2}}, "definitions": "An energy of solution is that of moving one atom from its own crystal (white (β) Sn, relaxed in each semilocal method on a dense mesh), or from the vacuum, to the lowest site found in a cell. Any electrons go to or from the middle of that method's gap. A real contact sets another Fermi level, and each eV higher adds the charge × 1 eV, so a negative energy needn't mean that the metal dissolves. A charge is the whole cell's, and needn't be the guest's oxidation state. Its images are corrected by Kumagai and Oba's scheme. Charges from 0 to +3 were tried. A learned potential relaxed over 100 starts in a cell, in its voids and its bonds, and at each charge r²SCAN relaxed the lowest few and some others. The guest replaces no atom, so a slow reaction with the film could end lower. A charge has values only if r²SCAN leaves no loose electron, hole or spin in the film in at least half of the cells, though the film's own bonds may take up or give a pair of electrons. A level under 0 or over the gap lies in a band. Two of the film's atoms count as bonded up to 0.33 Å over their covalent radii's sum, unless both are Si, Ge, B or P and they share two or more N, O or C neighbours. A bond is listed as broken or made only if their distance also changes by over 0.5 Å, and a metal's contacts with metals, Si or Ge aren't listed.", "stablest_charge_at_mid-gap": {"r²SCAN": "0", "r²SCAN+rVV10": "0", "PBEsol": "0", "HSE06": "0", "DD-PBE0": "0"}, "its_mean_energy_of_solution_eV": {"from_its_crystal": {"r²SCAN+rVV10": 0.22, "PBEsol": 0.25}, "from_the_free_atom": {"r²SCAN+rVV10": -3.17, "PBEsol": -3.31, "HSE06": -2.5, "DD-PBE0": -2.5}}, "references'_moments_μB": {"the_free_atom": 2.0}, "mean_charge_levels_over_the_valence_edge_eV": {"r²SCAN": {"+2/0": 0.96}, "r²SCAN+rVV10": {"+2/0": 0.94}, "PBEsol": {"+2/0": 0.71}, "HSE06": {"+2/0": 1.64}, "DD-PBE0": {"+2/0": 2.15}}, "methods_agree_on": {"the_stablest_charge": true, "the_sign_from_its_crystal": true, "the_sign_from_the_free_atom": true}, "by_charge": {"0": {"mean_from_its_crystal_eV": {"r²SCAN+rVV10": 0.22, "PBEsol": 0.25}, "mean_from_the_free_atom_eV": {"r²SCAN+rVV10": -3.17, "PBEsol": -3.31, "HSE06": -2.5, "DD-PBE0": -2.5}, "r²SCAN_lowest_sites": {"cell 1": {"from_its_crystal_eV": -0.49, "film's_bonds_changed": {"broken": {"B–N": 1}, "made": {"B–N": 2}}, "neighbours_Å": "N 2.29, B 2.34, N 2.42", "guest's_Bader_charge_e": 0.87, "cell's_moment_μB": 0, "highest_filled_level": {"over_the_film's_valence_edge_eV": 0.13, "share_on_the_guest": 0.41}, "atoms_within_3.6_Å_of_the_guest_xyz": "N 1.22 -1.28 -1.45; B -0.50 -2.25 0.39; N 2.30 -0.07 0.77; B 2.48 -1.20 -0.40; B 1.19 -0.47 -2.69; B -1.55 -1.53 2.32; B 0.96 -2.69 -1.52; B -2.19 0.87 2.23; N 0.12 -3.21 -0.50; N -2.53 -0.53 2.04; B 3.03 1.21 0.73; N -1.35 -2.70 1.42; N 2.01 0.72 -2.64; B 2.90 -1.10 1.56; B 3.05 0.58 -1.61; N -1.12 1.25 3.15; N -0.56 -1.22 3.32; N 2.67 -2.26 0.80; B 1.15 1.93 -2.80"}, "cell 2": {"from_its_crystal_eV": 1.46, "film's_bonds_changed": {"broken": {"B–N": 2}, "made": {"B–N": 2}}, "neighbours_Å": "N 2.11, N 2.41, N 2.69", "guest's_Bader_charge_e": 1.29, "cell's_moment_μB": 0, "lowest_empty_level": {"over_the_film's_valence_edge_eV": 2.21, "share_on_the_guest": 0.48}, "atoms_within_3.6_Å_of_the_guest_xyz": "N -0.62 -1.90 0.67; N -0.51 0.74 2.23; N 1.56 -2.18 -0.19; B -1.55 1.61 1.61; B 0.55 -2.67 0.76; N 0.73 -0.44 -2.87; N -2.77 0.77 1.41; B -0.12 -1.63 -2.79; B 1.64 -2.39 -1.60; B 0.64 0.90 3.12; B -1.79 -2.59 1.04; B -2.69 -0.62 1.84; B 0.05 0.79 -3.25; B -0.86 -0.29 3.23; N -1.36 0.88 -2.98; B 2.18 -0.40 -2.58; B 2.81 -1.89 0.47; N 3.19 -0.68 1.08; N -1.33 2.92 1.29; B 1.87 2.42 1.62; B 3.46 0.63 0.46; B -2.18 -0.28 -2.81"}, "cell 3": {"film's_bonds_changed": {"broken": {"B–N": 2}, "made": {"B–B": 1, "B–N": 2}}, "neighbours_Å": "N 2.25, N 2.30, N 2.41", "guest's_Bader_charge_e": 1.25, "cell's_moment_μB": 0, "lowest_empty_level": {"over_the_film's_valence_edge_eV": 2.27, "share_on_the_guest": 0.49}}}}, "+1": {"mean_from_its_crystal_eV": {"r²SCAN": 0.85, "r²SCAN+rVV10": 0.66, "PBEsol": 0.79}, "mean_from_the_free_atom_eV": {"r²SCAN": -2.28, "r²SCAN+rVV10": -2.73, "PBEsol": -2.78, "HSE06": -2.26, "DD-PBE0": -2.3}, "r²SCAN_lowest_sites": {"cell 1": {"from_its_crystal_eV": 0.71, "charge_correction_in_that_eV": 0.25, "film's_bonds_changed": {"broken": {"B–N": 1}, "made": {"B–N": 1}}, "neighbours_Å": "N 2.12, N 2.28", "guest's_Bader_charge_e": 0.95, "cell's_moment_μB": 1.0, "guest's_Hirshfeld_moment_μB": 0.36, "atoms_within_3.6_Å_of_the_guest_xyz": "N -1.84 -0.86 0.62; N -1.11 1.52 -1.28; B -0.01 2.19 1.81; B -1.65 -2.27 0.74; B -0.34 1.34 -2.58; B 0.08 -1.28 -2.72; B -0.90 2.89 -0.65; N -0.84 -2.98 -0.25; B -3.12 -0.68 0.03; B 2.46 -0.93 1.82; N -0.46 3.12 0.69; B -2.64 1.36 -1.33; N -0.10 0.11 -3.30; N 2.70 -1.82 0.67; N -0.92 1.54 2.85; N 2.88 0.45 1.80; N -1.18 -2.03 -2.54; N -3.27 0.05 -1.21"}, "cell 2": {"from_its_crystal_eV": 0.85, "charge_correction_in_that_eV": 0.14, "film's_bonds_changed": {"broken": {"B–N": 2}, "made": {"B–N": 2}}, "neighbours_Å": "N 2.18, N 2.49", "guest's_Bader_charge_e": 0.8, "cell's_moment_μB": 1.0, "guest's_Hirshfeld_moment_μB": 0.52, "highest_filled_level": {"over_the_film's_valence_edge_eV": 1.49, "share_on_the_guest": 0.47}, "atoms_within_3.6_Å_of_the_guest_xyz": "N -0.55 -1.99 0.70; N -0.56 0.71 2.32; B -1.58 1.49 1.61; N 0.71 -0.45 -2.80; N 1.64 -2.42 -0.17; B 0.60 -2.78 0.79; B -0.14 -1.64 -2.74; B 0.03 0.77 -3.19; N -2.83 0.73 1.49; B 2.17 -0.41 -2.49; B -1.73 -2.65 1.02; B 0.60 0.83 3.18; B -2.70 -0.69 1.85; B 1.68 -2.47 -1.57; N -1.39 0.85 -2.96; B 1.86 2.31 1.70; B -0.90 -0.35 3.28; N 3.19 -0.76 1.11; N -1.38 2.89 1.38; B 2.83 -1.99 0.52; B 3.42 0.56 0.51; B -2.19 -0.31 -2.73"}, "cell 3": {"from_its_crystal_eV": 0.99, "charge_correction_in_that_eV": 0.14, "film's_bonds_changed": {"broken": {"B–N": 3}, "made": {"B–N": 5}}, "neighbours_Å": "N 2.07, N 2.46, B 2.55, B 2.60", "guest's_Bader_charge_e": 0.91, "cell's_moment_μB": 1.0, "guest's_Hirshfeld_moment_μB": 0.41, "highest_filled_level": {"over_the_film's_valence_edge_eV": 0.61, "share_on_the_guest": 0.35}, "lowest_empty_level": {"over_the_film's_valence_edge_eV": 1.62, "share_on_the_guest": 0.29}}}}, "+2": {"mean_from_its_crystal_eV": {"r²SCAN": 1.04, "r²SCAN+rVV10": 0.85, "PBEsol": 0.82}, "mean_from_the_free_atom_eV": {"r²SCAN": -2.09, "r²SCAN+rVV10": -2.54, "PBEsol": -2.74, "HSE06": -2.4, "DD-PBE0": -2.47}, "r²SCAN_lowest_sites": {"cell 1": {"charge_correction_in_that_eV": 1.08, "film's_bonds_changed": {"broken": {"B–N": 1}, "made": {"B–N": 1}}, "neighbours_Å": "N 2.07, N 2.30", "guest's_Bader_charge_e": 1.27, "cell's_moment_μB": 0, "atoms_within_3.6_Å_of_the_guest_xyz": "N -1.81 -0.68 0.72; N -1.03 1.69 -1.17; B -1.62 -2.10 0.85; N -0.76 -2.75 -0.16; B -0.28 1.53 -2.49; B 0.14 -1.12 -2.72; B -3.10 -0.47 0.14; B -0.83 3.06 -0.53; N -0.04 0.29 -3.21; B 0.01 2.53 2.03; B 2.52 -0.71 1.93; B -2.58 1.56 -1.23; N -1.12 -1.83 -2.46; N 2.76 -1.61 0.78; N -3.21 0.25 -1.11; N -0.38 3.32 0.82; N 2.89 0.69 1.89; N 1.47 -1.59 -2.78; N -0.86 1.76 2.93; B -1.15 -2.98 -1.56; B 2.25 -2.80 0.13"}, "cell 2": {"from_its_crystal_eV": 0.8, "charge_correction_in_that_eV": 0.83, "film's_bonds_changed": {"broken": {"B–N": 2}, "made": {"B–N": 2}}, "neighbours_Å": "N 2.10, N 2.49, N 2.58", "guest's_Bader_charge_e": 1.3, "cell's_moment_μB": 0, "lowest_empty_level": {"over_the_film's_valence_edge_eV": 1.19, "share_on_the_guest": 0.45}, "atoms_within_3.6_Å_of_the_guest_xyz": "N -0.68 -1.87 0.68; N -0.56 0.82 2.28; N 1.52 -2.08 -0.13; B 0.50 -2.61 0.81; B -1.61 1.65 1.67; N 0.69 -0.30 -2.79; B -0.17 -1.49 -2.75; B 1.62 -2.26 -1.55; B 0.00 0.94 -3.16; B 2.15 -0.25 -2.50; B -1.86 -2.52 1.07; N -2.84 0.87 1.48; B 2.77 -1.79 0.54; N -1.40 1.02 -2.88; B 0.58 0.97 3.18; B -2.75 -0.54 1.89; N 3.14 -0.57 1.14; B -0.92 -0.21 3.29; B 1.82 2.48 1.69; B -2.23 -0.15 -2.72; B 3.42 0.74 0.52; N 0.46 -2.70 -2.32"}, "cell 3": {"from_its_crystal_eV": 1.0, "charge_correction_in_that_eV": 0.58, "film's_bonds_changed": {"broken": {"B–N": 10}, "made": {"B–N": 13}}, "neighbours_Å": "N 2.11, N 2.25, N 2.52, N 2.60, B 2.80", "guest's_Bader_charge_e": 1.33, "cell's_moment_μB": 0, "atoms_within_3.6_Å_of_the_guest_xyz": "N 1.97 -0.11 -0.73; N -0.63 -2.09 -0.52; N 0.28 -1.75 1.79; B 2.17 1.30 -0.44; N 1.70 1.73 0.95; B -0.73 -2.36 0.94; B -1.09 1.73 -1.92; B -1.75 2.29 0.52; N 0.26 2.13 -2.15; B 2.96 -0.72 0.08; B -2.09 -2.11 -0.94; N -0.68 2.64 1.53; B 0.78 2.72 1.55; B -0.32 -1.19 2.99; B 0.01 -2.82 -1.63; N -1.84 2.51 -0.94; N -2.85 -0.96 -1.29; N -1.68 0.74 -2.86; N 0.39 -2.13 -2.79; N -2.94 1.69 1.03; B 2.85 1.28 1.75"}}}}, "charges_with_no_value": {"+3": "In r²SCAN a hole lies in the film, or in a new bond between its anions, in most or all of the cells."}, "doubts": ["Some of these results are doubtful; see the notes after them."], "notes_on_the_results": {"doubts": ["No lower charge than the stablest was tried.", "At charge 0 in cell 1, the guest binds to or undoes a flaw of the cell's own (B with 4 bonds), which may hold some of the charge, and may be rarer in a real film.", "At charge 0 in cell 2, the charge may only just stay at the guest, as it didn't in the search's first look, which can have been at another site.", "At charge 0 in cell 2, the film ends 2.57 eV lower in r²SCAN once the guest is taken out again, and that gain isn't counted.", "At charge 0 in cell 3, a site that was lower only by the film's own settling was passed over.", "At charge +1 in cell 2, the film ends 2.57 eV lower in r²SCAN once the guest is taken out again, and that gain isn't counted.", "At charge +1 in cell 3, a site that was lower only by the film's own settling was passed over.", "At charge +1 in cell 3, the film ends 1.78 eV lower in r²SCAN once the guest is taken out again, and that gain isn't counted.", "At charge +2 in cell 2, the film ends 2.57 eV lower in r²SCAN once the guest is taken out again, and that gain isn't counted.", "At charge +2 in cell 3, the film ends 5.41 eV lower in r²SCAN once the guest is taken out again, and that gain isn't counted.", "At charge +2, the cells' sites rank quite differently in HSE06 and DD-PBE0 than in r²SCAN, so the mean there is probably too high, and its levels unsure."]}, "run_times": ["the guest's starting places, by geometry alone, 3 runs: 11 to 20 s each on 4 vCPUs (AMD EPYC, Intel Xeon).", "relaxations with a learned potential, and not DFT, 24 runs (133 atoms): 7 to 32 s each on one shared H100.", "relaxations at each charge, in r²SCAN at the searches' cutoff, in our DFT code (133 atoms): 134 s on one H200.", "single points in r²SCAN, then r²SCAN+rVV10, then PBEsol, with the search for lower states, in our DFT code, 12 runs (132 to 133 atoms): 33 to 492 s each on 8 vCPUs (AMD EPYC, AMD EPYC 9755, Intel Xeon).", "single points in HSE06, then DD-PBE0, with the search for lower states, in our DFT code, 3 runs (132 atoms): 12 to 15 s each on one H200.", "relaxations of the film with the guest taken out, in r²SCAN at the searches' cutoff, in our DFT code, 9 runs (132 atoms): 68 to 740 s each on 4 vCPUs (AMD EPYC 9755, Intel Xeon).", "single points in r²SCAN, with the search for lower states, in our DFT code, 9 runs (132 atoms): 30 to 307 s each on 8 vCPUs (AMD EPYC, AMD EPYC 9755, Intel Xeon).", "single points in HSE06, then DD-PBE0, with the search for lower states, in our DFT code, 9 runs (133 atoms): 14 to 42 s each on one H100.", "relaxations at each charge, in r²SCAN at the searches' cutoff, in our DFT code, 2 runs (133 atoms): 5,320 to 5,953 s each on 8 vCPUs (Intel Xeon).", "relaxations at each charge, in r²SCAN at the searches' cutoff, in our DFT code, 2 runs (133 atoms): 961 to 1,215 s each on 4 vCPUs (Intel Xeon).", "the free atom in r²SCAN, in our DFT code (1 atoms): 185 s on 8 vCPUs (AMD EPYC).", "the free atom in r²SCAN+rVV10, in our DFT code (1 atoms): 380 s on 8 vCPUs (AMD EPYC).", "the free atom in PBEsol, in our DFT code (1 atoms): 100 s on 8 vCPUs (AMD EPYC).", "the free atom in HSE06, in our DFT code (1 atoms): 107 s on 8 vCPUs (AMD EPYC).", "the free atom in DD-PBE0, in our DFT code (1 atoms): 73 s on 8 vCPUs (AMD EPYC).", "the guest's own crystal, relaxed in r²SCAN, in our DFT code (4 atoms): 27 s on 8 vCPUs (AMD EPYC).", "the guest's own crystal, relaxed in r²SCAN+rVV10, in our DFT code (4 atoms): 42 s on 8 vCPUs (AMD EPYC).", "the guest's own crystal, relaxed in PBEsol, in our DFT code (4 atoms): 17 s on 8 vCPUs (AMD EPYC)."]}